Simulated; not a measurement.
{"material": "SnAs", "structure_type": "space group Fm-3m", "space_group": "Fm-3m (225)", "method": "Plane-wave PAW DFT, on a perfect, fully ordered crystal. r²SCAN, PBEsol and RPBE each relaxed it at 0 K within its space group, and searched its primitive cell for a lower electronic or magnetic state. Each keeps its own lattice. The main method is r²SCAN, whose lattice and moments any further method takes, with no such search. Spin–orbit coupling is left out unless it's named. The linearised Boltzmann equation was solved with harmonic phonons and their couplings from density-functional perturbation theory. It leaves out thermal expansion, anharmonicity, defects, and scattering by other electrons or by spins. A mean resistivity is that of the mean conductivity. A mean free path is the Fermi surface's ρλ over the resistivity, unless it's weighted by the current.", "lab_check": "This method missed its lab check. At room temperature the main method differed from the measured phonon-limited resistivities of 10 compounds by a factor of 1.6 on average (7 too low). Studies of one compound can differ by 70%. It differed from 16 less certain values, most of which include defects' resistance, by a factor of 1.9 on average (15 too low).", "conventional_cell_by_method": {"r²SCAN": {"a_A": 5.75}, "PBEsol": {"a_A": 5.7131}, "RPBE": {"a_A": 5.8544}}, "primitive_cell_in_r²SCAN": {"vectors_A": [[0.0, 2.875, 2.875], [2.875, 0.0, 2.875], [2.875, 2.875, 0.0]], "fractional_sites": [["Sn", 0.0, 0.0, 0.0], ["As", 0.5, 0.5, 0.5]]}, "doubts": ["Some of these results are doubtful; see the notes after them."], "by_method": {"r²SCAN": {"resistivity_uohm_cm": {"295 K": 9.48, "373 K": 12.1, "673 K": 22.0}, "at_295_K": {"mean_free_path_nm": 10.2, "current_weighted_mean_free_path_nm": 10.4}, "on_the_0_K_Fermi_surface": {"electron_phonon_coupling": 0.555, "transport_coupling": 0.644, "log_mean_phonon_meV": 13.5, "squared_plasma_energy_eV2": 77.3}}, "PBEsol": {"resistivity_uohm_cm": {"295 K": 7.45, "373 K": 9.54, "673 K": 17.5}, "at_295_K": {"mean_free_path_nm": 12.5, "current_weighted_mean_free_path_nm": 12.8}, "on_the_0_K_Fermi_surface": {"electron_phonon_coupling": 0.467, "transport_coupling": 0.515, "log_mean_phonon_meV": 13.7, "squared_plasma_energy_eV2": 78.8}}, "RPBE": {"resistivity_uohm_cm": {"295 K": 11.5, "373 K": 14.6, "673 K": 26.7}, "at_295_K": {"mean_free_path_nm": 8.58, "current_weighted_mean_free_path_nm": 8.71}, "on_the_0_K_Fermi_surface": {"electron_phonon_coupling": 0.614, "transport_coupling": 0.703, "log_mean_phonon_meV": 11.9, "squared_plasma_energy_eV2": 70.3}}, "r²SCAN with spin–orbit coupling": {"resistivity_uohm_cm": {"295 K": 9.76, "373 K": 12.5, "673 K": 22.6}, "at_295_K": {"mean_free_path_nm": 9.88, "current_weighted_mean_free_path_nm": 10.1}, "on_the_0_K_Fermi_surface": {"electron_phonon_coupling": 0.568, "transport_coupling": 0.66, "log_mean_phonon_meV": 13.3, "squared_plasma_energy_eV2": 76.9}}}, "mean_resistivity_at_295_K": {"range_across_methods_as_percent_of_their_mean": 42.0, "over_copper's_in_the_same_functional": {"r²SCAN": 5.71, "PBEsol": 4.59, "RPBE": 6.15, "r²SCAN with spin–orbit coupling": 5.88}}, "convergence_in_r²SCAN_at_295_K": {"meshes": {"electrons": [16, 16, 16], "phonons": [4, 4, 4], "scattering": [16, 16, 16]}, "compared_with": {"electrons": [24, 24, 24], "phonons": [6, 6, 6], "scattering": [24, 24, 24]}, "largest_change_of_the_resistivity_along_an_axis_percent": -0.6}, "notes_on_the_results": {"doubts": ["In r²SCAN, PBEsol, RPBE and r²SCAN with spin–orbit coupling the program warned that its phonons hadn't converged with their meshes."]}, "run_times": ["r²SCAN relaxation of the crystal, with a search for lower electronic states, in the DFT code (2 atoms): 25 s on 32 vCPUs (AMD EPYC).", "PBEsol relaxation of the crystal, with a search for lower electronic states, in the DFT code (2 atoms): 17 s on 32 vCPUs (AMD EPYC 9755).", "RPBE relaxation of the crystal, with a search for lower electronic states, in the DFT code (2 atoms): 30 s on 32 vCPUs (AMD EPYC).", "r²SCAN phonons and phonon-limited resistivity, in the DFT code, 2 runs (2 atoms): 110 to 361 s each on 32 vCPUs (AMD EPYC).", "PBEsol phonons and phonon-limited resistivity, in the DFT code, 2 runs (2 atoms): 30 to 31 s each on one H100.", "RPBE phonons and phonon-limited resistivity, in the DFT code (2 atoms): 36 s on one H100.", "r²SCAN with spin–orbit coupling phonons and phonon-limited resistivity, in the DFT code, 2 runs (2 atoms): 802 to 811 s each on 32 vCPUs (AMD EPYC 9755, Intel Xeon).", "RPBE phonons and phonon-limited resistivity, in the DFT code (2 atoms): 169 s on 32 vCPUs (Intel Xeon).", "r²SCAN phonons and phonon-limited resistivity, in the DFT code (2 atoms): 57 s on one H100."]}